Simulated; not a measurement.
{"formula": "MnRhGa", "space_group": "P6_3/mmc", "property": "magnetic moments under pressure", "method": {"name": "r²SCAN, from cells of slightly less and more volume with the shape and atoms relaxed, at 0 K", "program": "dft", "known_error": "In our tests of r²SCAN on three strongly magnetic metals, the net moment's fall with pressure was within 12% of the measured one in two of them, but three times too small in YFe₂, and in 29 crystals whose d ln m/d ln V was 1 or more, another meta-GGA found no magnetic order in half, and typically differed by a factor of two in the rest."}, "notes": ["r²SCAN can give V, Cr or Mn moments that are too large, or that the real metal lacks, and may then make it far too soft. In one test, on ten metals in which a third or more of the atoms were of those elements and had at least 1 μB, three bulk moduli were 24 to 43% below the measured ones, and the rest within 18%.", "The remaining notes are on the crystal's structure and ground state.", "r²SCAN can give a metal moments that are too large, or that the real one lacks, and can choose the wrong order.", "r²SCAN's large moments on Mn made several metals' volumes over 5% too large in our tests."], "caution": "Some of these results are doubtful; see the notes after them.", "values": {"log_moment_slope_with_log_volume": 0.42, "hydrostatic_bulk_modulus_GPa": 153}, "structure": {"cell": {"a": 4.286, "c": 5.347}, "sites": [["Mn", "2a", 0, 0, 0], ["Rh", "2c", "1/3", "2/3", 0.25], ["Ga", "2d", "1/3", "2/3", 0.75]], "relaxed_in": "r²SCAN", "starting_structure": "a calculated one from the Alexandria database"}, "ground_state": {"method": "r²SCAN", "program": "dft", "energy_above_hull_meV_per_atom": 8, "magnetic_order": "ferromagnetic", "kind_of_order_is_decided_in_this_method": false}, "notes_on_the_results": {"notes": ["With 2% less and more volume (steps of 0.02 in ln V), and the shape and atoms relaxed, in the same magnetic order, the pressure changes by +3.22 and −2.90 GPa, which is a bulk modulus of 153 GPa. Each 1% of volume changes a by 0.27% and c by 0.47%.", "The integral of the spin density's size, which is 1.45 μB per atom, changes by −0.84% when squeezed and by +0.83% when stretched, so d ln m/d ln V is 0.42. The net moment changes by −0.025 and +0.026 μB per formula unit.", "A small strain leads to a lower energy, so the structure may be unstable, and these results are for it with its symmetry kept.", "The remaining notes are on the crystal's structure and ground state.", "The magnetic order is undecided, since the lowest states are too close to rank with confidence."]}, "run_times": {"this_property": ["r²SCAN relaxation in a fixed cell, 5 runs (6 atoms, 1,296 k-points, spin-polarised, 1 step): 10 to 13 s each on 16 vCPUs (AMD EPYC), summing to 54 s."]}}